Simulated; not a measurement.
{"formula": "Ti7TaN8", "space_group": "Fm-3m", "property": "barrier to an atom's migration", "of": {"atom": "N", "mechanism": "vacancy", "path": "the easiest"}, "method": {"name": "r²SCAN in a supercell, on paths from nudged elastic bands in the learned potential PET-MAD", "program": "The DFT code, with UPET 0.3.1 and ASE 3.30 for the paths"}, "notes": ["The barrier is the least energy, above the lowest form of one isolated vacancy, at which the hops that were found join into an endless path. The energy to make the vacancy, its binding to other defects, and zero-point motion are left out.", "The supercell has 64 atoms and repeats every 8.5 Å, with the crystal's lattice held. The vacancy is neutral, since the crystal is a metal.", "The potential's own values and the size corrections come from structures that the learned potential PET-MAD relaxed and DFT didn't. The potential was trained on r²SCAN.", "Each energy has its own size correction, for the strain between the defect and its periodic copies, which the potential finds in a cell of 256 atoms.", "An element's sites are numbered in the order in which the structure lists them.", "Fixed settings of the search for hops, unless a run says otherwise: BFGS relaxes the defect's forms to 0.015 eV/Å or for 150 steps, whichever comes first. A band starts with 5 to 9 images between its ends, and has springs of 1 eV/Å² and the improved tangent. FIRE moves it to 0.3 eV/Å or for 25 steps, and then, with its top image climbing and looser limits for the others, to 0.04 eV/Å or for 80 steps. A band that passes a resting place is split there. A top image that hasn't settled is then moved on its own, by BFGS. A hop is given up if its ends relax to other places, if over 0.12 eV/Å is left on its top image, or if an atom jumps over 2.2 Å between images. In a larger cell BFGS relaxes each form and saddle to 0.01 eV/Å or for 110 steps, with a saddle kept from moving along its band. Any band still running 120 minutes into the search is stopped, and so is any relaxation at 180 minutes.", "Fixed settings of DFT's correction of a hop: it takes up to 10 quasi-Newton steps, which start from the potential's force constants and move no atom over 0.2 Å. They end once the next is predicted to change the energy by under 0.02 eV, or 0.06 after the last that is allowed, and that change is added. A saddle whose first forces reach 0.15 eV/Å (rms) is also tested by a step off it, if any step is left.", "The values leave out spin–orbit coupling."], "caution": "Some of these results are doubtful; see the notes after them.", "values": {"barrier_eV": 3.13, "path_crosses_the_crystal": "in all three directions", "hops_calculated_in_DFT": [{"between": "N2 and N1", "length_Å": 3.01, "direction": "along ⟨110⟩", "saddle_above_the_lowest_form_eV": 3.13}, {"between": "N2 and N2", "length_Å": 2.99, "direction": "along ⟨110⟩", "saddle_above_the_lowest_form_eV": 3.34}, {"between": "N2 and N2", "length_Å": 3.03, "direction": "along ⟨110⟩", "saddle_above_the_lowest_form_eV": 3.47}], "neighbours_of_the_moving_atom": {"at_the_limiting_saddle": "2 Ti at 1.82 Å and 1 Ta at 2.07 Å", "nearest_other_atom_there": "Ti at 2.30 Å", "nearest_Ti_there_had_they_not_moved": "1.55 Å", "nearest_Ti_when_it_is_on_its_lattice_site": "6 at 2.13 Å"}, "size_correction_in_the_barrier_eV": -0.1, "by_the_learned_potential_alone": {"barrier_eV": 3.4, "energies_along_the_limiting_hop_without_size_correction_eV": [0.0, 1.21, 3.08, 3.49, 3.07, 1.46, 0.34], "limiting_hop_bows_by_Å": 0.3}}, "structure": {"cell": {"a": 8.513}, "sites": [["Ti", "4a", 0, 0, 0], ["Ti", "24d", 0, 0.25, 0.25], ["Ta", "4b", 0.5, 0.5, 0.5], ["N", "8c", 0.25, 0.25, 0.25], ["N", "24e", 0.2483, 0, 0]], "relaxed_in": "r²SCAN", "starting_structure": "an ordered model of a disordered alloy, made by putting other elements into a structure from the Materials Project or the Crystallography Open Database and relaxing it with the learned potential PET-OMat"}, "ground_state": {"method": "r²SCAN", "program": "dft", "energy_above_hull_meV_per_atom": 30, "magnetic_order": "none"}, "notes_on_the_results": {"notes": ["In PET-MAD the perfect supercell is slightly unstable: relaxed from small random shifts, its atoms end up to 0.06 Å from their sites, and its energy falls by 0.8 meV per atom, or 0.05 eV in all. The hops are those of the distorted supercell, with one of each kind standing for the rest.", "As the potential relaxes it, without DFT, the vacancy is lowest at N2. It is 0.32 eV higher at N1.", "On the potential's vacancy and saddle, r²SCAN found forces of 0.22 eV/Å (rms). Relaxing them in r²SCAN moved atoms by up to 0.12 Å. That took 2 steps for the vacancy and 4 steps for the saddle.", "The potential's own barrier is rough, as any over 3 eV is, since a potential learns few cells that are so squeezed.", "In the supercell the potential has 3.49 eV for the saddle that limits its own easiest path, and on the same structures, with no atom moved, a second potential, PET-OMat, has 3.13 eV.", "The search follows a limited number of forms and hops, and can miss a lower path. Of 7 candidate hops, 3 were followed to a saddle."]}, "run_times": {"this_property": ["The learned potential PET-MAD, relaxations and nudged elastic bands for a vacancy's hops (63 atoms, at least 3 paths, minima and saddles relaxed again with 255 atoms): 2.8 min on 16 vCPUs (Intel Xeon).", "The learned potential PET-MAD, finite-difference Hessian to precondition DFT's steps, 4 runs (63 atoms): 53 to 63 s each on 4 vCPUs (AMD EPYC), summing to 3.8 min.", "r²SCAN single point, 27 runs (63 atoms, 5×5×5 k-mesh): 45 s to 2.9 min each on 16 vCPUs, summing to 54 min.", "Together these used 15 vCPU-hours."]}}